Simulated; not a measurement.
{"formula": "V2FePt", "space_group": "P4/mmm", "property": "relaxed structure and formation energy", "method": {"name": "r²SCAN", "program": "dft", "known_error": "On magnetic metals in our tests, it missed measured formation enthalpies by 0.08 eV per atom and volumes by 2% on average. Its competing phases and elements may have used any of our builds. Put on one zero, their energies agreed within 0.13 meV per atom in nine of ten, but about one magnetic run in fifty ended in another state."}, "notes": ["A learned potential took the relaxation's first steps, and DFT finished it. No distortion of lower symmetry was looked for, except any that an order of spins or orbitals brings, so the crystal may be unstable against one.", "The values with spin–orbit coupling rest on a further run, with no atom moved and the spins started along c. All the others leave it out.", "The hull is built from a list of measured and predicted phases of these elements, in the same method. Most of those were relaxed by a learned potential and then loosely by DFT, which in a few left the potential's cell as it was.", "In our tests the cohesive energies of 22 transition metals missed by 0.4 eV per atom on average, and a compound carries its elements' errors in proportion.", "The states at the Fermi level are averaged over about 0.1 eV.", "The formation energy is relative to bcc V, ferromagnetic bcc Fe and fcc Pt.", "Our list of phases has no other structure of this formula, so none was compared.", "r²SCAN puts the magnetic metals Cr, Fe and Co too low in energy beside many of their compounds, so one that has been made can seem unstable, most of all where that element is among its competing phases. In our tests, the formation energies of CoSb, Co₂P, Zr₂Co, HfCo₂, FeGe, FeSi and Cr₃Si lay about 0.1 to 0.2 eV per atom above measured ones, but those of Pt's alloys with Cr or Fe (CrPt₃, FePt, FePt₃ and Fe₃Pt) lay about as far below.", "r²SCAN can give a metal moments that are too large, or that the real one lacks, and can choose the wrong order."], "structure": {"cell": {"a": 2.722, "c": 7.013}, "sites": [["V", "2g", 0, 0, 0.2235], ["Fe", "1c", 0.5, 0.5, 0], ["Pt", "1d", 0.5, 0.5, 0.5]], "relaxed_in": "r²SCAN", "before_relaxation": {"source": "a calculated one from the Alexandria database", "space_group": "P4/mmm", "cell": {"a": 2.709, "c": 7.116}, "sites": [["V", "2g", 0, 0, 0.2214], ["Fe", "1c", 0.5, 0.5, 0], ["Pt", "1d", 0.5, 0.5, 0.5]]}}, "values": {"formation_energy_eV_per_atom": -0.243, "energy_above_hull_meV_per_atom": 185, "cohesive_energy_eV_per_atom": 5.17, "band_gap_eV": 0.0, "states_at_fermi_level_per_eV_per_atom": 0.7, "unenhanced_sommerfeld_coefficient_mJ_per_K2_per_mol_of_atoms": 1.66, "density_g_per_cm3": 11.27, "volume_Å3_per_atom": 12.99, "magnetic_order": "antiferromagnetic", "kind_of_order_is_decided_in_this_method": true, "net_moment_μB_per_formula_unit": 0.0, "formation_energy_with_spin_orbit_eV_per_atom": -0.241, "band_gap_with_spin_orbit_eV": 0.0, "states_at_fermi_level_with_spin_orbit_per_eV_per_atom": 0.72, "dimensions_of_bonding": 3, "is_polar": false, "nearest_neighbours_Å": {"V–Fe": 2.48, "Pt–Pt": 2.72}, "neighbours": {"V": "4 Fe at 2.48 Å, 5 V (4 at 2.72 and 1 at 3.13 Å) and 4 Pt at 2.73 Å", "Fe": "8 V at 2.48 Å and 4 Fe at 2.72 Å [cuboctahedron]", "Pt": "4 Pt at 2.72 Å and 8 V at 2.73 Å [cuboctahedron]"}, "shortest_distances_of_other_pairs_Å": {"Fe–Pt": 3.51}, "lowest_mixture_of_other_formulas": [{"formula": "VFe3", "space_group": "Immm", "share_of_atoms": 0.333, "formation_energy_eV_per_atom": -0.115, "structure_is_from": "our own calculations"}, {"formula": "VPt", "space_group": "Pmma", "share_of_atoms": 0.333, "formation_energy_eV_per_atom": -0.678, "structure_is_from": "the Materials Project"}, {"formula": "V3Pt", "space_group": "Pm-3n", "share_of_atoms": 0.333, "formation_energy_eV_per_atom": -0.492, "structure_is_from": "the Materials Project"}], "energy_above_that_mixture_meV_per_atom": 185}, "run_times": {"relaxation_and_ground_state": ["The learned potential PET-OMat, first guess at the structure, which DFT may not use (4 atoms): 13 s on 4 vCPUs (AMD EPYC).", "r²SCAN single point, 18 runs: from 4 s (4 atoms, 784 k-points, light settings) to 37 s (8 atoms, 400 k-points, spin-polarised, light settings) on 4 vCPUs (AMD EPYC), summing to 5.2 min.", "r²SCAN single point, 4 runs (8 atoms, spin-polarised): from 10 s (400 k-points, light settings) to 21 s (2,304 k-points) on 16 vCPUs (AMD EPYC), summing to 57 s.", "r²SCAN relaxation, 2 runs (4 atoms, 726 k-points): 15 s (5 steps) and 16 s (spin-polarised, 7 steps) on 4 vCPUs (AMD EPYC).", "r²SCAN relaxation, 5 runs (spin-polarised): from 7 s (8 atoms, 384 k-points, 6 steps) to 25 s (8 atoms, 2,304 k-points, 4 steps) on 16 vCPUs (AMD EPYC), summing to 89 s.", "r²SCAN single point, 4 runs (4 atoms, spin-polarised, light settings): from 56 s (726 k-points) to 2.2 min (800 k-points) on 4 vCPUs (AMD EPYC), summing to 6.5 min.", "r²SCAN single point with band energies (8 atoms, 2,304 k-points, bands at 184 k-points, spin-polarised): 25 s on 16 vCPUs (AMD EPYC).", "r²SCAN single point with density of states (8 atoms, 243 k-points, 1,944-point k-mesh for the density of states, spin-polarised): 13 s on 16 vCPUs (AMD EPYC).", "r²SCAN+SOC single point with density of states (8 atoms, 243 k-points, 1,944-point k-mesh for the density of states): 30 s on 16 vCPUs (AMD EPYC).", "Together these used 1.8 vCPU-hours."]}}